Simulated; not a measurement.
{"formula": "SnTeS4", "space_group": "P2/m", "property": "phonon spectrum", "method": {"name": "harmonic phonons by finite displacements in r²SCAN+rVV10", "program": "Our DFT code for the forces and phonopy 4.13 for the interpolation, with our own scripts for the force constants and sums", "known_error": "In our tests of r²SCAN, 11 of 136 crystals with a measured structure had an imaginary mode, and in 7 crystals whose lowest mode was at 20i to 73i cm⁻¹, VASP's lay within 9 cm⁻¹ of it."}, "notes": ["The force constants are from frozen waves at 8 distinct wavevectors, on a superlattice that is at least 7 Å across.", "The LO–TO splitting is from Born charges and ε∞ found by perturbation theory in our DFT code with r²SCAN.", "The optical frequencies at Γ are without the shift of the longitudinal modes.", "The zone's boundary is listed only where a wave doubles the cell.", "The dispersion's lines are in the reciprocal axes of the conventional cell, and run from Γ up to the wave that doubles the primitive cell. A point with * is interpolated, which is least sure for the lowest branches, and can make a real mode imaginary. At ζ = 0 the longitudinal modes have their shift for that direction. On a superlattice under 10 Å across, a low mode with * can be off by half or more, as one was in our test of HfVGe.", "A negative frequency is an imaginary one.", "Wavevectors q are in the reciprocal axes of the conventional cell.", "The values leave out spin–orbit coupling.", "The remaining notes are on the crystal's structure and ground state.", "Without spin–orbit coupling, a narrow gap in r²SCAN+rVV10 of a compound of Sb, Te, Hg or Tl can be too wide as well as too narrow."], "caution": "Some of these results are doubtful; see the notes after them.", "values": {"has_imaginary_modes": true, "most_imaginary_frequency_cm-1": -75, "most_imaginary_at": "q = (0, 1/2, 0)", "highest_frequency_cm-1": 342, "optical_frequencies_at_gamma_cm-1": [55, 69, 102, 126, 155, 181, 219, 225, 225, 241, 246, 282, 290, 292, 329], "highest_longitudinal_frequency_at_gamma_cm-1": 339, "frequencies_at_zone_boundary_cm-1": {"q = (0, 1/2, 0)": [-75, 61, 69, 108, 109, 146, 156, 157, 170, 224, 243, 253, 257, 258, 264, 268, 278, 291], "q = (0, 1/2, 1/2)": [-61, 69, 71, 112, 119, 144, 153, 165, 168, 221, 243, 250, 253, 259, 265, 271, 274, 292], "q = (1/2, 1/2, 1/2)": [-48, 66, 77, 92, 106, 132, 146, 195, 201, 226, 228, 233, 242, 255, 272, 283, 284, 295], "q = (1/2, 1/2, 0)": [-40, 70, 78, 93, 110, 142, 149, 191, 194, 221, 237, 239, 247, 253, 269, 278, 291, 298], "q = (1/2, 0, 1/2)": [-32, 37, 55, 63, 88, 99, 105, 139, 189, 211, 245, 249, 268, 269, 279, 280, 296, 302], "q = (1/2, 0, 0)": [-9, 43, 52, 62, 82, 101, 109, 147, 185, 209, 246, 257, 269, 275, 278, 290, 298, 300], "q = (0, 0, 1/2)": [14, 24, 46, 66, 67, 101, 144, 160, 184, 217, 220, 226, 241, 242, 284, 285, 288, 342]}, "dispersion_cm-1": {"(ζ, 0, 0)": {"ζ = 0": [0, 0, 0, 55, 70, 102, 154, 181, 218, 219, 225, 241, 246, 282, 283, 291, 292, 329], "ζ = 1/8*": [13, 18, 32, 51, 69, 100, 150, 182, 201, 218, 234, 242, 251, 279, 286, 292, 293, 325], "ζ = 1/4*": [25, 30, 45, 61, 66, 95, 137, 177, 183, 214, 242, 244, 258, 277, 285, 292, 296, 315], "ζ = 3/8*": [17, 36, 55, 59, 86, 88, 120, 157, 184, 210, 246, 252, 264, 277, 282, 292, 298, 304], "ζ = 1/2": [-9, 43, 52, 62, 82, 101, 109, 147, 185, 209, 246, 257, 269, 275, 278, 290, 298, 300]}, "(0, ζ, 0)": {"ζ = 0": [0, 0, 0, 69, 90, 126, 155, 181, 195, 225, 225, 241, 246, 282, 289, 290, 292, 329], "ζ = 1/8*": [-15, 30, 63, 65, 103, 123, 152, 192, 197, 221, 227, 235, 247, 277, 285, 286, 293, 321], "ζ = 1/4*": [-28, 53, 63, 111, 113, 128, 142, 191, 200, 219, 226, 231, 253, 266, 274, 282, 293, 300], "ζ = 3/8*": [-54, 62, 69, 95, 126, 140, 148, 169, 179, 223, 235, 244, 258, 262, 266, 275, 281, 291], "ζ = 1/2": [-75, 61, 69, 108, 109, 146, 156, 157, 170, 224, 243, 253, 257, 258, 264, 268, 278, 291]}, "(0, 0, ζ)": {"ζ = 0": [0, 0, 0, 55, 69, 102, 126, 156, 181, 219, 225, 225, 241, 246, 282, 290, 292, 339], "ζ = 1/8*": [9, 10, 18, 56, 69, 102, 129, 156, 182, 218, 224, 226, 242, 246, 281, 290, 291, 339], "ζ = 1/4*": [14, 17, 32, 60, 68, 101, 136, 156, 183, 217, 222, 226, 242, 245, 281, 289, 290, 341], "ζ = 3/8*": [14, 22, 43, 64, 67, 101, 142, 158, 184, 217, 220, 226, 241, 243, 282, 287, 289, 342], "ζ = 1/2": [14, 24, 46, 66, 67, 101, 144, 160, 184, 217, 220, 226, 241, 242, 284, 285, 288, 342]}}, "density_of_states": {"bin_width_cm-1": 20, "percent_of_modes": [1, 3, 4, 8, 4, 6, 4, 7, 4, 6, 6, 8, 9, 13, 12, 2, 1, 0], "percent_imaginary": 2.1}, "mean_frequency_cm-1": null, "zero_point_energy_meV_per_atom": null, "vibrational_entropy_J_per_K_mol_atoms": null, "isochoric_heat_capacity_J_per_K_mol_atoms": null}, "structure": {"cell": {"a": 6.479, "b": 3.724, "c": 5.955, "beta": 89.96}, "sites": [["Sn", "1a", 0, 0, 0], ["Te", "1e", 0.5, 0.5, 0], ["S", "2m", 0.3214, 0, 0.2562], ["S", "2n", 0.1561, 0.5, 0.7513]], "relaxed_in": "r²SCAN+rVV10", "starting_structure": "a calculated one from the Open Quantum Materials Database"}, "ground_state": {"method": "r²SCAN+rVV10", "program": "our DFT code", "energy_above_hull_meV_per_atom": 57, "magnetic_order": "none"}, "notes_on_the_results": {"notes": ["There are imaginary modes at 6 of the 8 wavevectors that were calculated. The lowest calculated mode is 75i cm⁻¹ at q = (0, 1/2, 0). It has 61% of its kinetic energy on S and 39% on Te. S moves furthest. So the crystal would distort at 0 K, unless zero-point motion prevents it. Heat can make such a structure stable, which harmonic phonons can't show.", "The sums over the modes don't count as values, since they need every mode to be real. With every imaginary mode, which is 2.1% of all, taken as a real one of the same size, the sums over the zone give a mean frequency of 185 cm⁻¹, a zero-point energy of 34.4 meV per atom, and at 298 K an entropy of 33.3 and a heat capacity of 23.1 J/(K·mol of atoms).", "The remaining notes are on the crystal's structure and ground state.", "The crystal's relaxation moved far from the starting structure."]}, "run_times": {"this_property": ["Our DFT code, r²SCAN+rVV10 single point, 17 runs (6 atoms, 192 k-points): 15 to 29 s each on 4 vCPUs (Intel Xeon), summing to 7.0 min.", "Our DFT code, r²SCAN+rVV10 single point, 42 runs (12 atoms, 96 k-points): 11 to 23 s each on 16 vCPUs (Intel Xeon), summing to 12 min.", "Our DFT code, r²SCAN DFPT permittivity and Born charges with their ground state (6 atoms, 168 k-points, further k-points of its own for the field's response): 51 s on 16 vCPUs (Intel Xeon).", "phonopy, phonon spectrum and thermal properties from given force constants (6 atoms): 2 s on 4 vCPUs (Intel Xeon).", "phonopy, phonon density of states from given force constants (6 atoms): 1 s on 4 vCPUs (Intel Xeon).", "phonopy, phonon dispersion from given force constants (6 atoms): 1 s on 4 vCPUs (Intel Xeon).", "Together these used 3.8 vCPU-hours."]}}